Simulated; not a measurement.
{"formula": "AgV2O6", "space_group": "P-1", "property": "phonon spectrum", "method": {"name": "harmonic phonons by finite displacements in r²SCAN", "program": "The DFT code for the forces and phonopy 4.13 for the dynamical matrices, with our own scripts for the force constants, their interpolation and the sums", "known_error": "In our tests of r²SCAN on magnetic insulators, mostly with a U, the highest optical frequency at Γ, without any longitudinal shift, was typically 1% from the measured one and at worst 35% (17 crystals), and the entropy, which lacks the spins' part, up to 22% too low (4). Those tests had phonopy's usual interpolation, and not this one, which hasn't been tested against measurement. It's least sure for the softest sound waves, which it can make too stiff or too soft, and so for the displacements, above all in layers, chains or molecules."}, "notes": ["The force constants are from frozen waves at 8 distinct wavevectors, on a superlattice that is at least 7 Å across.", "The LO–TO splitting is from Born charges and ε∞ found by perturbation theory with PBEsol+U, on the crystal as relaxed in PBEsol+U, with a U of 5 eV on Ag and 2.4 eV on V, so the longitudinal modes and the highest frequency are less sure than the rest.", "On a superlattice under 10 Å across the displacements may be off by 5% or more, since it has few of the long waves on which they rest.", "The sums over the modes are given whether or not the crystal survives to each temperature, and leave out anharmonicity, thermal expansion and the spins' part.", "An instability between the calculated wavevectors could be missed, as could a weak one to a uniform strain.", "The Debye temperature is that of a Debye spectrum with the same mean frequency, and can lie far from the usual one, which rests on the sound waves.", "Wavevectors q are in the reciprocal axes of the conventional cell.", "The remaining notes are on the crystal's structure and ground state.", "r²SCAN can choose the wrong magnetic order, or give one to a crystal that really has none."], "caution": "The crystal's structure or ground state is in some doubt; see the notes after the results.", "values": {"has_imaginary_modes": false, "highest_frequency_cm-1": 885, "optical_frequencies_at_gamma_cm-1": [116, 147, 156, 166, 181, 233, 248, 268, 274, 284, 302, 339, 354, 365, 412, 442, 468, 504, 506, 686, 723, 772, 833, 884], "frequencies_at_zone_boundary_cm-1": {"q = (0, 0, 1/2)": [50, 65, 91, 99, 117, 143, 161, 200, 226, 254, 265, 269, 278, 308, 327, 338, 370, 402, 466, 470, 510, 533, 686, 735, 754, 863, 885], "q = (0, 1/2, 1/2)": [77, 98, 120, 124, 145, 150, 161, 197, 213, 250, 255, 272, 286, 286, 318, 341, 365, 404, 462, 482, 490, 510, 687, 760, 761, 843, 884], "q = (0, 1/2, 0)": [83, 98, 101, 102, 119, 156, 178, 186, 236, 237, 254, 274, 288, 317, 330, 348, 353, 427, 457, 462, 495, 500, 688, 758, 778, 859, 884], "q = (1/2, 0, 1/2)": [94, 110, 130, 138, 180, 182, 190, 207, 248, 250, 282, 288, 330, 359, 370, 389, 410, 414, 471, 481, 482, 693, 700, 723, 773, 861, 869], "q = (1/2, 1/2, 0)": [96, 101, 111, 143, 187, 193, 201, 206, 218, 246, 278, 312, 324, 365, 386, 400, 413, 420, 447, 468, 479, 680, 692, 768, 772, 856, 871], "q = (1/2, 0, 0)": [100, 101, 112, 149, 159, 192, 209, 219, 230, 252, 271, 317, 331, 364, 370, 408, 409, 423, 443, 469, 484, 678, 714, 770, 777, 851, 871], "q = (1/2, 1/2, 1/2)": [102, 123, 133, 138, 165, 171, 192, 221, 241, 252, 266, 272, 332, 368, 376, 390, 410, 418, 465, 477, 478, 677, 705, 712, 774, 858, 874]}, "dispersion_cm-1": {"(ζ, 0, 0)": {"ζ = 0": [0, 0, 0, 116, 147, 156, 166, 186, 233, 248, 268, 284, 302, 307, 348, 354, 384, 413, 442, 504, 505, 675, 686, 772, 783, 833, 884], "ζ = 1/4*": [72, 75, 96, 143, 155, 182, 205, 228, 235, 251, 260, 299, 322, 342, 361, 371, 406, 425, 437, 465, 483, 671, 717, 770, 778, 841, 873], "ζ = 1/2": [100, 101, 112, 149, 159, 192, 209, 219, 230, 252, 271, 317, 331, 364, 370, 408, 409, 423, 443, 469, 484, 678, 714, 770, 777, 851, 871]}, "(0, ζ, 0)": {"ζ = 0": [0, 0, 0, 117, 147, 157, 166, 196, 233, 248, 268, 274, 284, 302, 347, 354, 374, 413, 442, 468, 504, 507, 686, 772, 801, 871, 884], "ζ = 1/4*": [51, 59, 86, 114, 134, 151, 167, 198, 232, 249, 259, 270, 284, 310, 336, 347, 388, 403, 452, 464, 500, 503, 687, 763, 794, 863, 884], "ζ = 1/2": [83, 98, 101, 102, 119, 156, 178, 186, 236, 237, 254, 274, 288, 317, 330, 348, 353, 427, 457, 462, 495, 500, 688, 758, 778, 859, 884]}, "(0, 0, ζ)": {"ζ = 0": [0, 0, 0, 116, 147, 157, 166, 181, 233, 248, 269, 274, 284, 302, 344, 354, 365, 415, 442, 468, 504, 533, 686, 723, 772, 866, 884], "ζ = 1/4*": [32, 40, 70, 101, 133, 153, 167, 186, 229, 249, 269, 272, 289, 303, 325, 354, 365, 405, 460, 467, 506, 534, 686, 728, 764, 865, 883], "ζ = 1/2": [50, 65, 91, 99, 117, 143, 161, 200, 226, 254, 265, 269, 278, 308, 327, 338, 370, 402, 466, 470, 510, 533, 686, 735, 754, 863, 885]}}, "density_of_states": {"bin_width_cm-1": 50, "percent_of_modes": [0, 6, 9, 10, 10, 10, 8, 10, 6, 9, 2, 1, 1, 3, 4, 5, 1, 6]}, "mean_frequency_cm-1": 382, "mean_frequency_by_element_cm-1": {"Ag": 143, "V": 352, "O": 432}, "debye_temperature_of_the_mean_frequency_K": 733, "widest_gap_cm-1": 9, "branch_groups": [{"branches": 25, "range_cm-1": [0, 824], "kinetic_energy_percent": {"O": 65, "V": 23, "Ag": 12}}, {"branches": 2, "range_cm-1": [833, 885], "kinetic_energy_percent": {"O": 85, "V": 15}}], "zero_point_energy_meV_per_atom": 71.1, "vibrational_free_energy_meV_per_atom": {"50 K": 71, "100 K": 70, "200 K": 61, "298 K": 45, "600 K": -38, "1000 K": -204}, "vibrational_entropy_J_per_K_mol_atoms": {"50 K": 1.1, "100 K": 4.5, "200 K": 12.1, "298 K": 18.8, "600 K": 33.4, "1000 K": 45.5}, "isochoric_heat_capacity_J_per_K_mol_atoms": {"50 K": 2.6, "100 K": 7.5, "200 K": 14.7, "298 K": 18.5, "600 K": 22.8, "1000 K": 24.1}, "isochoric_specific_heat_at_298_K_J_per_g_K": 0.545, "mean_on_site_force_constant_N_per_m": {"Ag": 177, "V": 519, "O": 225}, "rms_displacement_along_one_axis_at_298_K_Å": {"Ag": 0.081, "V": 0.069, "O": 0.09}, "rms_displacement_along_one_axis_at_0_K_Å": {"Ag": 0.037, "V": 0.038, "O": 0.058}, "rms_displacement_by_axis_at_298_K_Å": {"Ag": {"a": 0.085, "b": 0.078, "c": 0.073}, "V": {"a": 0.065, "b": 0.067, "c": 0.069}, "O": {"a": 0.091, "b": 0.087, "c": 0.088}}}, "structure": {"cell": {"a": 3.588, "b": 4.985, "c": 6.677, "alpha": 69.18, "beta": 87.1, "gamma": 69.72}, "sites": [["Ag", "1a", 0, 0, 0], ["V", "2i", 0.1712, 0.6275, 0.6398], ["O", "2i", 0.0142, 0.9533, 0.6991], ["O", "2i", 0.3109, 0.3908, 0.4337], ["O", "2i", 0.2815, 0.3469, 0.8779]], "relaxed_in": "r²SCAN", "starting_structure": "a calculated one, made by putting other elements into a structure from the Materials Project or the Crystallography Open Database and relaxing it with the learned potential PET-OMat"}, "ground_state": {"method": "r²SCAN", "program": "dft", "energy_above_hull_meV_per_atom": 17, "magnetic_order": "antiferromagnetic"}, "notes_on_the_results": {"notes": ["For the interpolation, each force constant, apart from the dipoles' part, which is summed by Ewald's method, is shared among its pair's periodic images, with weights that fall as the seventh power of their distance, and the shares are then adjusted to meet Born and Huang's conditions of rotational invariance and zero stress. That leaves the modes at the superlattice's own wavevectors as they were calculated.", "The optical frequencies at Γ are without the shift of the longitudinal modes, which takes none above the highest.", "The zone's boundary is listed only where a wave doubles the cell. The softest mode there has 58% of its kinetic energy on V and 42% on O, and moves the atoms mostly along a.", "The forces are those of its calculated antiferromagnetic order at 0 K.", "The dispersion's lines are in the reciprocal axes of the conventional cell, and run from Γ up to the wave that doubles the primitive cell. A point with * is interpolated, which is least sure for the lowest branches, and can make a real mode imaginary, or an imaginary one real. At ζ = 0 the longitudinal modes have their shift for that direction. On a superlattice under 10 Å across, a low mode with * can be off by half or more, as one was in our test of HfVGe.", "The remaining notes are on the crystal's structure and ground state.", "The crystal's relaxation moved far from the starting structure.", "Without a U, the gap in r²SCAN of a compound with moments on an open d shell can be several times too narrow."]}, "run_times": {"this_property": ["r²SCAN single point, 136 runs (spin-polarised): from 31 s (18 atoms, 288 k-points) to 2.1 min (36 atoms, 144 k-points) on 16 vCPUs, summing to 2.3 h.", "PBEsol+U single point, 3 runs (18 atoms, spin-polarised): from 7 s to 10 s (both of those: 36 k-points, light settings) on 4 vCPUs, summing to 27 s.", "PBEsol+U single point (18 atoms, 60 k-points, spin-polarised): 14 s on 16 vCPUs (Intel Xeon).", "PBEsol+U single point, 2 runs (18 atoms, spin-polarised): 3 s (210 k-points) and 4 s (256 k-points) on one H100 GPU.", "PBEsol+U search for the lowest filling of the orbitals, 2 runs (18 atoms, 12 k-points, spin-polarised, light settings): 4 to 5 s each on 4 vCPUs.", "PBEsol+U relaxation (18 atoms, 96 k-points, spin-polarised, 7 steps): 22 s on 16 vCPUs (AMD EPYC).", "PBEsol+U single point with band energies (18 atoms, 210 k-points, bands at 324 k-points, spin-polarised): 4 s on one H100 GPU.", "PBEsol+U single point with band energies, 2 runs (18 atoms, 210 k-points, spin-polarised): 16 s (bands at 76 k-points) and 17 s (bands at 15 k-points) on 16 vCPUs (Intel Xeon).", "PBEsol+U DFPT permittivity and Born charges with their ground state (18 atoms, 210 k-points, further k-points of its own for the field's response, spin-polarised): 11 s on one H100 GPU.", "phonopy, phonon spectrum and thermal properties from given force constants (9 atoms): 5 s on 4 vCPUs (Intel Xeon).", "phonopy, phonon spectrum and thermal properties from given force constants (9 atoms): 89 s on 1 vCPU (Intel Xeon).", "phonopy, phonon density of states from given force constants (9 atoms): 38 s on 1 vCPU (Intel Xeon).", "phonopy, phonon dispersion from given force constants (9 atoms): 1 s on 1 vCPU (Intel Xeon).", "Together these used 38 vCPU-hours and 22 s of an H100."]}}